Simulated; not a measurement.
{"formula": "YAuOTe", "space_group": "Cmme", "property": "orbital make-up of the electronic states", "method": {"name": "r²SCAN, with Löwdin's projections of the states", "program": "our DFT code", "known_error": "In our tests on 61 crystals, our DFT code and VASP agreed within 0.05 eV on a centre and 1 point on a share nine times in ten, but another choice of orbitals often changes a share by 10 to 60% of itself, and typically moves a centre by 0.1 eV, or by 0.3 for an early metal's d and 0.7 for a metal's p."}, "notes": ["Our DFT code projects the states on free atoms' orbitals, made orthogonal by Löwdin's method, and our own script averages over energy, so counts and shares are approximate.", "A shell's centre is the mean energy of the middle 80% of its filled states, over all its element's atoms, and its marks are the means around their 10% and 90% points. Its count includes its share of the bonds, so a formally empty shell has one too.", "What a shell has below the lowest energy that is counted, as in the 2s bands of N, O and F, is left out, so its count can be short.", "Energies are from the valence-band top, and states are counted down to −12 eV, or −17 for Te 5s. A shell may have gaps between its marks, so its centre is a mean and needn't be a level. Weight in a distant band can pull a mark far out, and the centre too.", "The shares of the highest filled and the lowest empty state are means over any states that are degenerate with them. Those within 0.3 eV can differ, since a flatter band nearby can outweigh that state.", "The d shell of Y is wide enough to take in part of the neighbours' states, so its weight in the filled states can be too high.", "These states are calculated without spin–orbit coupling, which would split Au 5d and Te 5p.", "The remaining notes are on the crystal's structure and ground state.", "With spin–orbit coupling a gap in r²SCAN is usually too narrow, so it needn't be nearer the real one than the gap without."], "caution": "Some of these results are doubtful; see the notes after them.", "structure": {"cell": {"a": 5.683, "b": 5.715, "c": 10.326}, "sites": [["Y", "4g", 0, 0.25, 0.3975], ["Au", "4e", 0.25, 0.25, 0], ["O", "4b", 0.25, 0, 0.5], ["Te", "4g", 0, 0.25, 0.779]], "relaxed_in": "r²SCAN", "starting_structure": "a calculated one from the Open Quantum Materials Database"}, "values": {"filled_shells": {"Y 4d": {"electrons_per_atom": 1.4, "centre_eV": -4.55, "lower_mark_eV": -7.3, "upper_mark_eV": -1.6}, "Au 5d": {"electrons_per_atom": 9.7, "centre_eV": -4.31, "lower_mark_eV": -5.8, "upper_mark_eV": -2.5}, "O 2p": {"electrons_per_atom": 4.9, "centre_eV": -4.56, "lower_mark_eV": -5.6, "upper_mark_eV": -3.3}, "Te 5s": {"electrons_per_atom": 1.8, "centre_eV": -11.68, "lower_mark_eV": -12.2, "upper_mark_eV": -8.2}, "Te 5p": {"electrons_per_atom": 4.6, "centre_eV": -2.94, "lower_mark_eV": -5.9, "upper_mark_eV": -0.9}}, "shares_within_0.3_eV_of_the_valence_band_top_percent": {"Te 5p": 58, "Au 5d": 26, "Y 4d": 6, "O 2p": 3, "the rest": 6}, "shares_within_0.3_eV_of_the_conduction_band_bottom_percent": {"Y 4d": 26, "Te 5p": 13, "Au 5d": 4, "O 2p": 4, "Te 5s": 1, "the rest": 53}, "shares_of_the_highest_filled_state_percent": {"Te 5p": 61, "Au 5d": 25, "Y 4d": 6, "O 2p": 4, "the rest": 3}, "shares_of_the_lowest_empty_state_percent": {"Y 4d": 29, "Te 5p": 12, "Au 5d": 4, "O 2p": 4, "Te 5s": 1, "the rest": 50}}, "ground_state": {"method": "r²SCAN", "program": "our DFT code", "energy_above_hull_meV_per_atom": 80, "magnetic_order": "none"}, "notes_on_the_results": {"notes": ["The rest of the states lies in shells that aren't named, such as most elements' outer s, or in no orbital, as between the atoms. At the conduction-band bottom it is so large that the named shells are a poor description. Most metals' empty p shells aren't projected on, so their neighbours' counts and shares take in part of that weight.", "The remaining notes are on the crystal's structure and ground state.", "Without spin–orbit coupling, a narrow gap in r²SCAN of a compound of Sb, Te, Hg or Tl can be too wide as well as too narrow."]}, "run_times": {"this_property": ["Our DFT code, r²SCAN single point with density of states (8 atoms, 147 k-points, 1,176-point k-mesh for the density of states): 10 s on 16 vCPUs (AMD EPYC)."]}}